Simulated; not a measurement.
{"property": "binding energies and charge levels of a defect pair", "host": "zinc-blende GaAs", "formula": "GaAs", "space_group": "F-43m", "defect": "Cu on a site of Ga next to Mg on a site of Ga", "symbol": "Cu_Ga–Mg_Ga", "method": "The defects' values and the gaps are calculated by DFT, and not measured. The main ones are the hybrid HSE06's, with r²SCAN's beside them where those were obtained. The program is the DFT code (and for some runs version 0.2.0), a plane-wave PAW code, at 420 eV, with one mean-value k-point in each supercell. In every functional the cell is held at r²SCAN's lattice, and the host's sites and the distances between them are r²SCAN's. At each charge r²SCAN relaxed many starts in the small cell (sites, bonds made or broken, spins and random moves), and the best of those in the main cell. HSE06 then relaxed the best few at the charges that might be stable, with further starts where a carrier might settle on one atom. In the main cell the lowest states' energies add r²SCAN's change from that k-point to a 2×2×2 mesh. Charged cells have Kumagai and Oba's correction (Phys. Rev. B 89, 195205), by our own code, with the static permittivity. Band edges are the perfect crystal's in the same functional, a hybrid's from a coarse mesh plus r²SCAN's change to a fine one, and they aren't shifted to the measured gap. As a check of the size, r²SCAN's lowest structures were relaxed again in the large cell. There is no spin–orbit coupling, dispersion term or vibrational energy. Each run's spin is collinear and fixed. Open shells with no net spin were tried only on dangling bonds in a covalent crystal, or where some moments had turned over by themselves. Holes on separate anions were mostly tried only with parallel spins, so their net spin is undecided.", "known_error": "Against 60 measured levels of pairs, most of them in Si and none a deep one in an oxide, this method's HSE06 missed by 0.09 eV on average and by at most 0.42, so close levels or spins may be in the wrong order, and 14 of the 60 came out metastable or at or beyond a band's edge. Against 18 measured binding energies HSE06 missed by 0.21 eV on average and by at most 0.74, nearly always binding too strongly. Other functionals' values weren't checked against measurements. Levels in wide-gap oxides and nitrides are probably less sure, since they move with the share of exact exchange. The large cell moved about 95% of r²SCAN's levels and bindings by 0.09 eV or less, though it tends to move a layered host's further. Searching 61 defects again, with three times the random moves, found a lower state in HSE06 for 5 of them, by 0.2 to 0.5 eV, and at 7 of 183 stable charges.", "definitions": "The two parts are nearest neighbours of their kinds of site, and an interstitial lies beside its partner or on an atom beside it. A binding energy is the separate parts' energy less the pair's, so it's positive where they attract. At a fixed charge the parts share it in the cheapest way that their counted states allow, which may leave a hole (h⁺) or an electron (e⁻) to the crystal. At a given Fermi level each has its own stable charge, and electrons come and go at that level. A neutral defect is the lowest of its neutral state and its charged ones with their carriers given to the crystal, at the band's edge or self-trapped. Each charge has the lowest sites, shape and spin that were found for it, so a level may join states on unlike sites. Levels are thermodynamic. Stable charges, structures and unlabelled values are HSE06's. A level at or just beyond an edge is of a localised state, and may lie inside the real gap, above all where HSE06's is too narrow. Another functional's values are for the same charges, from its own valence band, and may lie outside its own gap. They're left out where no such state was obtained in it, or its lowest isn't counted. A state isn't counted if a carrier has over 30% of its weight spread on the far half of the atoms, so shallow, hydrogen-like levels are missing, and such a donor or acceptor shows as charged across the gap. Nor is one in which the host breaks down at an extreme charge, by joining its anions with more holes than the parts bring or by further atoms leaving their sites, though most that have a milder charge's shape do count, as do most pairs with v_O at +2. Such states weren't searched in full. A state's energy is its cell's less the perfect cell's, with its electrons exchanged at the valence band's top and no reservoir for its atoms. Its nearest atoms are in Å from its middle. An atom's moment is the spin in its share of the cell, which can be a neighbour's dangling bond's. A small v is a vacancy.", "notes_with_values_in_HSE06_unless_they_name_another_method": ["Some of these results are doubtful; see the notes after them."], "band_gap_eV": {"HSE06": 1.35, "r2SCAN": 0.96}, "binding_energies": {"at_fixed_charge": [{"reaction": "Cu_Ga(0) + Mg_Ga(-1) → Cu_Ga–Mg_Ga(-1)", "binding_eV": {"HSE06": 0.02, "r2SCAN": -0.03, "r2SCAN_in_the_large_cell": -0.03}}, {"reaction": "Cu_Ga(-1) + Mg_Ga(-1) → Cu_Ga–Mg_Ga(-2)", "binding_eV": {"HSE06": -0.14, "r2SCAN": -0.18, "r2SCAN_in_the_large_cell": -0.18}}, {"reaction": "Cu_Ga(-2) + Mg_Ga(-1) → Cu_Ga–Mg_Ga(-3)", "binding_eV": {"HSE06": -0.59, "r2SCAN": -0.57, "r2SCAN_in_the_large_cell": -0.57}}], "by_fermi_level_in_HSE06": [{"fermi_level": "the valence band's top", "reaction": "Cu_Ga(0) + Mg_Ga(-1) → Cu_Ga–Mg_Ga(-1)", "binding_eV": {"HSE06": 0.02}}, {"fermi_level": "mid-gap", "reaction": "Cu_Ga(-2) + Mg_Ga(-1) → Cu_Ga–Mg_Ga(-2) + e⁻", "binding_eV": {"HSE06": -0.32}}, {"fermi_level": "the conduction band's bottom", "reaction": "Cu_Ga(-2) + Mg_Ga(-1) → Cu_Ga–Mg_Ga(-3)", "binding_eV": {"HSE06": -0.59}}], "between_neutral_defects_in_HSE06": {"binding_eV": {"HSE06": 0.02}, "with_their_carriers_in_the_crystal": ["Cu_Ga–Mg_Ga(-1)", "Mg_Ga(-1)"]}, "further_apart_in_r2SCAN": {"charge": -3, "about": "Some pairings beyond nearest neighbours, on the nearest pair's kinds of site, each relaxed once at its spin, with no search. A negative energy means that it's bound more strongly.", "pairings": [{"sites_apart_Å": 5.67, "energy_above_the_nearest_pair_eV": {"r2SCAN": -0.19}}]}}, "stable_charges_in_HSE06": [-1, -2, -3], "charge_transition_levels": [{"transition": "(-1/-2)", "above_valence_band_eV": {"HSE06": 0.34, "r2SCAN": 0.31, "r2SCAN_in_the_large_cell": 0.3}, "below_conduction_band_in_HSE06_eV": 1.01}, {"transition": "(-2/-3)", "above_valence_band_eV": {"HSE06": 0.94, "r2SCAN": 0.81, "r2SCAN_in_the_large_cell": 0.81}, "below_conduction_band_in_HSE06_eV": 0.41}], "parts_alone": {"Cu_Ga": {"stable_charges_in_HSE06": [0, -1, -2], "charge_transition_levels": [{"transition": "(0/-1)", "above_valence_band_eV": {"HSE06": 0.18, "r2SCAN": 0.16, "r2SCAN_in_the_large_cell": 0.14}, "below_conduction_band_in_HSE06_eV": 1.17}, {"transition": "(-1/-2)", "above_valence_band_eV": {"HSE06": 0.49, "r2SCAN": 0.42, "r2SCAN_in_the_large_cell": 0.42}, "below_conduction_band_in_HSE06_eV": 0.86}]}, "Mg_Ga": {"stable_charges_in_HSE06": [-1], "charge_transition_levels": []}}, "states": [{"method": "HSE06, with r²SCAN's change to the finer mesh in its energy", "charge": -1, "stable_for_fermi_levels_eV": [0.0, 0.34], "net_spin_μB": 2, "structure": "One Cu lies on a 4-fold site of Ga, with 4 As at 2.33 to 2.40 Å. One Mg lies on a 4-fold site of Ga, with 4 As at 2.54 to 2.59 Å. Those two atoms are 3.87 Å apart. Its largest moments, in μB, are 0.30 on Cu, 0.26 on As, 0.21 on As, 0.17 on As and 0.15 on As.", "energy_eV": {"HSE06": -978.164}, "of_which_Kumagai_Oba_correction_eV": 0.118, "nearest_atoms": ["Cu 1.36 -1.37 0.02", "Mg -1.36 1.37 -0.02", "As 0.14 -0.12 -1.52", "As 0.02 -2.74 1.45", "As 2.74 -2.73 -1.40", "As 2.75 -0.01 1.44", "As -2.89 -0.01 1.47", "As 0.02 2.90 1.46", "As -2.87 2.88 -1.44"], "next_state_found": {"method": "HSE06, with r²SCAN's change to the finer mesh in its energy", "higher_by_eV": {"HSE06": 0.01}, "net_spin_μB": 0, "structure": "One Cu lies on a 4-fold site of Ga, with 4 As at 2.31 to 2.40 Å. One Mg lies on a 4-fold site of Ga, with 4 As at 2.54 to 2.65 Å. Those two atoms are 3.82 Å apart."}}, {"method": "HSE06, with r²SCAN's change to the finer mesh in its energy", "charge": -2, "stable_for_fermi_levels_eV": [0.34, 0.94], "net_spin_μB": 1, "structure": "One Cu lies on a 4-fold site of Ga, with 4 As at 2.36 to 2.39 Å. One Mg lies on a 4-fold site of Ga, with 4 As at 2.54 to 2.58 Å. Those two atoms are 3.88 Å apart. Its largest moments, in μB, are 0.27 on As, 0.22 on Cu and 0.17 on As.", "energy_eV": {"HSE06": -977.827}, "of_which_Kumagai_Oba_correction_eV": 0.382, "nearest_atoms": ["Cu -0.02 1.37 1.37", "Mg 0.02 -1.37 -1.37", "As 1.52 0.12 0.10", "As 1.43 2.71 2.70", "As -1.38 -0.03 2.73", "As -1.38 2.74 -0.03", "As -1.46 -2.91 0.01", "As -1.45 0.01 -2.92", "As 1.45 -2.88 -2.89"]}, {"method": "HSE06, with r²SCAN's change to the finer mesh in its energy", "charge": -3, "stable_for_fermi_levels_eV": [0.94, 1.35], "net_spin_μB": 0, "structure": "One Cu lies on a 4-fold site of Ga, with 4 As at 2.36 to 2.37 Å. One Mg lies on a 4-fold site of Ga, with 4 As at 2.50 to 2.56 Å. Those two atoms are 3.97 Å apart.", "energy_eV": {"HSE06": -976.891}, "of_which_Kumagai_Oba_correction_eV": 0.824, "nearest_atoms": ["Cu -0.02 1.40 1.40", "Mg 0.02 -1.40 -1.40", "As 1.34 2.77 2.76", "As 1.40 0.08 0.06", "As -1.39 2.74 0.01", "As -1.40 0.01 2.74", "As 1.43 -2.90 -2.91", "As -1.49 -2.89 0.02", "As -1.49 0.02 -2.89"]}], "search": {"charges_tried": [-5, -4, -3, -2, -1, 0, 1, 2, 3], "r2SCAN_relaxations_in_the_small_cell": 335, "r2SCAN_relaxations_in_the_main_cell": 13, "HSE06_relaxations": 6}, "host_crystal": {"lattice": "relaxed in r²SCAN", "primitive_cell_Å": ["2.8335 -2.8335 0.0000", "-2.8335 0.0000 -2.8333", "2.8335 2.8335 0.0000"], "atoms_Å": ["Ga 0.0000 0.0000 0.0000", "As 1.4167 -1.4167 -1.4167"], "static_permittivity_in_r2SCAN_xx_yy_zz": [13.6, 13.6, 13.6], "supercells": {"small": {"atoms": 64, "nearest_image_Å": 11.3}, "main": {"atoms": 216, "nearest_image_Å": 17.0, "matrix": [[3, 6, 3], [3, 0, 3], [3, 0, -3]], "k_point": [0.23, -0.23, -0.25]}, "large": {"atoms": 440, "nearest_image_Å": 23.7}}}, "notes_on_the_results": {"notes_with_values_in_HSE06_unless_they_name_another_method": ["Cu_Ga–Mg_Ga(-1) has another spin within 0.1 eV, so its spin is undecided.", "Cu_Ga–Mg_Ga(0) has a state whose carrier is too diffuse for this cell (31% of it is on the far half of the atoms), which isn't counted. As the cell gives it, it would be stable by up to 0.14 eV, so a level near that band may be missing."]}, "run_times": ["search of many r²SCAN relaxations, four at a time, in the small cell, 13 runs (64 atoms): 618 to 2,391 s each on 16 vCPUs (AMD EPYC).", "r²SCAN relaxation, in the main cell: 72 s on 32 vCPUs (AMD EPYC).", "r²SCAN relaxation, in the main cell, 14 runs: 7 to 13 s each on one H100.", "HSE06 band edges, in the primitive cell (2 atoms): 15 s on 32 vCPUs (AMD EPYC).", "r²SCAN band edges, in the primitive cell, 2 runs (2 atoms): 6 to 25 s each on 32 vCPUs (AMD EPYC).", "HSE06 relaxation, in the main cell, 7 runs: 16 to 56 s each on one H100.", "r²SCAN single point, in the main cell on 2×2×2 k-points: 273 s on 32 vCPUs (AMD EPYC).", "r²SCAN single point, in the main cell on 2×2×2 k-points, 12 runs: 11 to 24 s each on one H100.", "r²SCAN single point, in the main cell, 5 runs: 5 to 10 s each on one H100.", "r²SCAN relaxation, in the large cell, 5 runs: 14 to 46 s each on one H100."]}